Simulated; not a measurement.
{"formula": "Ca5(PO4)3Br", "space_group": "P6_3/m", "property": "Bader charges", "method": {"name": "r²SCAN, with Bader's analysis of the density", "program": "our DFT code", "known_error": "In our tests on over 100 crystals, our DFT code's and VASP's mean charges of an element differed by 0.01 e in the median, and by about 0.3 e at most, in perchlorates, where our DFT code's match a calculation with all the electrons."}, "notes": ["A Bader charge is not an oxidation state: in a salt it's usually smaller, and in an alloy it also counts how the atoms share the space.", "Our own script averages the atoms' charges, and gives any maximum of the density on a bond between two like atoms of a non-metal or metalloid to those atoms.", "The remaining notes are on the crystal's structure and ground state.", "The gap in r²SCAN is typically 20 to 30% too narrow, by our tests."], "values": {"mean_charges_e": {"Ca": 1.65, "P": 3.87, "O": -1.59, "Br": -0.79}, "mean_basin_volumes_Å3": {"Ca": 12.1, "P": 2.8, "O": 15.0, "Br": 30.2}}, "structure": {"cell": {"a": 9.811, "c": 6.688}, "sites": [["Ca", "4f", "1/3", "2/3", 0.0055], ["Ca", "6h", 0.2706, 0.0207, 0.25], ["P", "6h", 0.4147, 0.3806, 0.25], ["O", "6h", 0.1422, 0.6404, 0.25], ["O", "6h", 0.5368, 0.1343, 0.25], ["O", "12i", 0.0852, 0.3583, 0.5642], ["Br", "2b", 0, 0, 0]], "relaxed_in": "r²SCAN", "starting_structure": "a calculated one from the Materials Cloud three-dimensional crystals database, as copied in the data set Massive Atomic Diversity"}, "ground_state": {"method": "r²SCAN", "program": "our DFT code", "energy_above_hull_meV_per_atom": 0, "magnetic_order": "none"}, "run_times": {"this_property": ["Our DFT code, r²SCAN single point with Bader charges (42 atoms, 96 k-points): 31 s on 16 vCPUs (AMD EPYC)."]}}